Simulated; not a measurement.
{"material": "amorphous Al₀.₉Be₀.₁O₀.₈₈N₀.₃₈ on GaN", "family": "amorphous insulators on GaN and silicon carbide", "design": {"channel": "GaN", "host": "Al", "guest": "Be", "share": 0.1, "nitrogen": 0.3}, "what": "one periodic stack of amorphous Al₀.₉Be₀.₁O₀.₈₈N₀.₃₈ and GaN(0001), with two interfaces", "formula": "Al56Be6Ga120H18N146O60", "method": "Quenched from the melt with the learned potential PET-MAD, and partly relaxed in r²SCAN with the channel's inner planes held. The barriers use this stack's line-up, HSE06 edges for the channel, and dielectric-dependent PBE0 edges for the vibrating glass. The channel is two mirrored halves, whose backs are capped with hydrogen and face each other across a gap.", "check_against_measurements": {"summary": "Barriers for holes were compared with 18 photoemission values from three groups, mostly of simple oxides on GaN. A change of insulator within one group's values was 0.63 eV off, against 1.03 eV for predicting no change, but among the metal oxides alone it was hardly better than predicting no change. Barriers for electrons failed the same check (1.6 eV off, no better than no change), and oxynitrides, the interface's own dipole and the other properties are unchecked.", "properties": {"barrier for holes": {"bar": "missed, with an error in a change of 0.63 eV, where 0.5 was allowed and predicting no change gives 1.03", "least_change_taken_as_resolved": "0.65 eV"}}, "failed": {"barrier for electrons": "an error in a change of 1.63 eV, against a bar of 0.50 and 1.60 for predicting no change"}}, "known_limit": "Against 12 measured cases on GaN and SiC, ten of this method's conduction edges were within about 0.8 eV, as often high as low. MgO's was about 3 eV too low, and that of an oxide of Al and Ti 1.5 eV too high. So a change in the barrier for electrons between insulators was no better than predicting none.", "caveats": ["By our own rule, a cell is partly crystallised if its cations' strongest Bragg peak is over half a perfect crystal's. Glassy ones have 0.15 to 0.4 of it, and some lie between.", "The hybrid's gaps of these glasses can miss those of real films by about 2 eV either way. Silica's is 9.9 eV against a measured 8.9 (Afanas'ev and Stesmans, 2000), and MgO's barriers on GaN are 2.3 eV for holes and 0.1 for electrons, against a measured 1.2 and 2.8 (Supardan and colleagues, 2019)."], "against_photoemission": "This very pair wasn't compared. In the check's Al₂O₃ on GaN, the insulator's conduction edge over the channel's valence edge is 0.13 eV above the median of 3 series of measurements (whose values span 0.8 eV), and the barrier for holes is within 0.1 eV of the median of 2 series of measurements (whose values span 0.8 eV). Nitrogen moves the valence edge, and this design may miss by another amount.", "quench_ps": 13.8, "partly_crystallised": false, "strongest_bragg_peak_of_the_cations": 0.312, "barriers_ev": {"electrons": 1.151, "holes": 1.378}, "r2scan_gap_at_one_k_point_ev": 0.062, "largest_force_left_ev_angstrom": 0.095, "structure_from_learned_potential": {"lattice_angstrom": [[9.567, 5.524, 0.0], [-9.567, 5.524, 0.0], [0.0, 0.0, 45.771]], "sites_fractional": [["Ga", 0.9939, 0.4994, 0.6134], ["Ga", 0.1662, 0.8373, 0.613], ["Ga", 0.9971, 0.0029, 0.6127], ["Ga", 0.1646, 0.3323, 0.6096], ["Ga", 0.3293, 0.6637, 0.6106], ["Ga", 0.3363, 0.1706, 0.6137], ["Ga", 0.5057, 0.499, 0.6107], ["Ga", 0.6574, 0.8276, 0.6099], ["Ga", 0.497, 0.9971, 0.6162], ["Ga", 0.6656, 0.3271, 0.6144], ["Ga", 0.835, 0.6686, 0.6113], ["Ga", 0.8255, 0.158, 0.6136], ["N", 0.1621, 0.6668, 0.5998], ["N", 0.3342, 0.0019, 0.6002], ["N", 0.167, 0.166, 0.5985], ["N", 0.3352, 0.499, 0.5985], ["N", 0.4931, 0.8332, 0.5983], ["N", 0.5017, 0.3305, 0.5986], ["N", 0.6679, 0.667, 0.5972], ["N", 0.8284, 0.9956, 0.5989], ["N", 0.6621, 0.1591, 0.5994], ["N", 0.8284, 0.497, 0.5989], ["N", 0.0021, 0.838, 0.5985], ["N", 0.9935, 0.3302, 0.6004], ["Ga", 0.1655, 0.667, 0.5563], ["Ga", 0.3343, 0.0005, 0.5569], ["Ga", 0.1672, 0.1658, 0.5558], ["Ga", 0.3343, 0.5002, 0.5555], ["Ga", 0.4992, 0.8346, 0.5558], ["Ga", 0.5006, 0.3323, 0.5561], ["Ga", 0.6672, 0.6667, 0.5552], ["Ga", 0.8332, 0.9999, 0.5559], ["Ga", 0.6655, 0.1653, 0.5568], ["Ga", 0.8319, 0.4989, 0.5563], ["Ga", 0.0006, 0.8342, 0.5559], ["Ga", 0.998, 0.3328, 0.5564], ["N", 0.0, 0.5, 0.5423], ["N", 0.1667, 0.8333, 0.5423], ["N", 0.0, 0.0, 0.5423], ["N", 0.1667, 0.3333, 0.5423], ["N", 0.3333, 0.6667, 0.5423], ["N", 0.3333, 0.1667, 0.5423], ["N", 0.5, 0.5, 0.5423], ["N", 0.6667, 0.8333, 0.5423], ["N", 0.5, 0.0, 0.5423], ["N", 0.6667, 0.3333, 0.5423], ["N", 0.8333, 0.6667, 0.5423], ["N", 0.8333, 0.1667, 0.5423], ["Ga", 0.0, 0.5, 0.4995], ["Ga", 0.1667, 0.8333, 0.4995], ["Ga", 0.0, 0.0, 0.4995], ["Ga", 0.1667, 0.3333, 0.4995], ["Ga", 0.3333, 0.6667, 0.4995], ["Ga", 0.3333, 0.1667, 0.4995], ["Ga", 0.5, 0.5, 0.4995], ["Ga", 0.6667, 0.8333, 0.4995], ["Ga", 0.5, 0.0, 0.4995], ["Ga", 0.6667, 0.3333, 0.4995], ["Ga", 0.8333, 0.6667, 0.4995], ["Ga", 0.8333, 0.1667, 0.4995], ["N", 0.1667, 0.6667, 0.4855], ["N", 0.3333, 1.0, 0.4855], ["N", 0.1667, 0.1667, 0.4855], ["N", 0.3333, 0.5, 0.4855], ["N", 0.5, 0.8333, 0.4855], ["N", 0.5, 0.3333, 0.4855], ["N", 0.6667, 0.6667, 0.4855], ["N", 0.8333, 1.0, 0.4855], ["N", 0.6667, 0.1667, 0.4855], ["N", 0.8333, 0.5, 0.4855], ["N", 0.0, 0.8333, 0.4855], ["N", 1.0, 0.3333, 0.4855], ["Ga", 0.1667, 0.6667, 0.4428], ["Ga", 0.3333, 1.0, 0.4428], ["Ga", 0.1667, 0.1667, 0.4428], ["Ga", 0.3333, 0.5, 0.4428], ["Ga", 0.5, 0.8333, 0.4428], ["Ga", 0.5, 0.3333, 0.4428], ["Ga", 0.6667, 0.6667, 0.4428], ["Ga", 0.8333, 1.0, 0.4428], ["Ga", 0.6667, 0.1667, 0.4428], ["Ga", 0.8333, 0.5, 0.4428], ["Ga", 0.0, 0.8333, 0.4428], ["Ga", 1.0, 0.3333, 0.4428], ["N", 0.0, 0.5, 0.4288], ["N", 0.1667, 0.8333, 0.4288], ["N", 0.0, 0.0, 0.4288], ["N", 0.1667, 0.3333, 0.4288], ["N", 0.3333, 0.6667, 0.4288], ["N", 0.3333, 0.1667, 0.4288], ["N", 0.5, 0.5, 0.4288], ["N", 0.6667, 0.8333, 0.4288], ["N", 0.5, 0.0, 0.4288], ["N", 0.6667, 0.3333, 0.4288], ["N", 0.8333, 0.6667, 0.4288], ["N", 0.8333, 0.1667, 0.4288], ["Ga", 0.0, 0.5, 0.386], ["Ga", 0.1667, 0.8333, 0.386], ["Ga", 0.0, 0.0, 0.386], ["Ga", 0.1667, 0.3333, 0.386], ["Ga", 0.3333, 0.6667, 0.386], ["Ga", 0.3333, 0.1667, 0.386], ["Ga", 0.5, 0.5, 0.386], ["Ga", 0.6667, 0.8333, 0.386], ["Ga", 0.5, 0.0, 0.386], ["Ga", 0.6667, 0.3333, 0.386], ["Ga", 0.8333, 0.6667, 0.386], ["Ga", 0.8333, 0.1667, 0.386], ["N", 0.1667, 0.6667, 0.372], ["N", 0.3333, 1.0, 0.372], ["N", 0.1667, 0.1667, 0.372], ["N", 0.3333, 0.5, 0.372], ["N", 0.5, 0.8333, 0.372], ["N", 0.5, 0.3333, 0.372], ["N", 0.6667, 0.6667, 0.372], ["N", 0.8333, 1.0, 0.372], ["N", 0.6667, 0.1667, 0.372], ["N", 0.8333, 0.5, 0.372], ["N", 0.0, 0.8333, 0.372], ["N", 1.0, 0.3333, 0.372], ["H", 0.3333, 1.0, 0.3498], ["H", 0.1667, 0.1667, 0.3498], ["H", 0.3333, 0.5, 0.3498], ["H", 0.5, 0.8333, 0.3498], ["H", 0.6667, 0.6667, 0.3498], ["H", 0.6667, 0.1667, 0.3498], ["H", 0.8333, 0.5, 0.3498], ["H", 0.0, 0.8333, 0.3498], ["H", 1.0, 0.3333, 0.3498], ["Ga", 0.0087, 0.5097, 0.0006], ["Ga", 0.1745, 0.8436, 0.0007], ["Ga", 0.0057, 0.0052, 0.0077], ["Ga", 0.1665, 0.3403, 0.9959], ["Ga", 0.3464, 0.6741, 0.0011], ["Ga", 0.3394, 0.1784, 0.0007], ["Ga", 0.5115, 0.5088, 0.0016], ["Ga", 0.676, 0.8438, 0.0002], ["Ga", 0.4997, 0.0068, 0.9996], ["Ga", 0.6722, 0.3395, 0.0012], ["Ga", 0.8386, 0.6708, 0.0021], ["Ga", 0.8314, 0.1741, 0.9972], ["N", 0.1787, 0.6755, 0.014], ["N", 0.3373, 0.0111, 0.0149], ["N", 0.1702, 0.177, 0.0131], ["N", 0.3374, 0.502, 0.0123], ["N", 0.5085, 0.8426, 0.0136], ["N", 0.5039, 0.3411, 0.0149], ["N", 0.6751, 0.6779, 0.0147], ["N", 0.8395, 0.0105, 0.0131], ["N", 0.6679, 0.169, 0.0144], ["N", 0.8419, 0.5068, 0.0152], ["N", 0.003, 0.8373, 0.0154], ["N", 0.0015, 0.3376, 0.0121], ["Ga", 0.1681, 0.6676, 0.0569], ["Ga", 0.3343, 0.0014, 0.0571], ["Ga", 0.1694, 0.1703, 0.0573], ["Ga", 0.3333, 0.4997, 0.0563], ["Ga", 0.5009, 0.835, 0.0569], ["Ga", 0.5008, 0.3341, 0.0574], ["Ga", 0.6678, 0.6682, 0.0574], ["Ga", 0.8323, 0.0016, 0.0573], ["Ga", 0.6668, 0.1667, 0.0567], ["Ga", 0.8344, 0.5001, 0.0574], ["Ga", 0.0004, 0.8321, 0.0583], ["Ga", 0.9999, 0.3334, 0.0558], ["N", 0.0, 0.5, 0.0707], ["N", 0.1667, 0.8333, 0.0707], ["N", 0.0, 0.0, 0.0707], ["N", 0.1667, 0.3333, 0.0707], ["N", 0.3333, 0.6667, 0.0707], ["N", 0.3333, 0.1667, 0.0707], ["N", 0.5, 0.5, 0.0707], ["N", 0.6667, 0.8333, 0.0707], ["N", 0.5, 0.0, 0.0707], ["N", 0.6667, 0.3333, 0.0707], ["N", 0.8333, 0.6667, 0.0707], ["N", 0.8333, 0.1667, 0.0707], ["Ga", 0.0, 0.5, 0.1135], ["Ga", 0.1667, 0.8333, 0.1135], ["Ga", 0.0, 0.0, 0.1135], ["Ga", 0.1667, 0.3333, 0.1135], ["Ga", 0.3333, 0.6667, 0.1135], ["Ga", 0.3333, 0.1667, 0.1135], ["Ga", 0.5, 0.5, 0.1135], ["Ga", 0.6667, 0.8333, 0.1135], ["Ga", 0.5, 0.0, 0.1135], ["Ga", 0.6667, 0.3333, 0.1135], ["Ga", 0.8333, 0.6667, 0.1135], ["Ga", 0.8333, 0.1667, 0.1135], ["N", 0.1667, 0.6667, 0.1275], ["N", 0.3333, 1.0, 0.1275], ["N", 0.1667, 0.1667, 0.1275], ["N", 0.3333, 0.5, 0.1275], ["N", 0.5, 0.8333, 0.1275], ["N", 0.5, 0.3333, 0.1275], ["N", 0.6667, 0.6667, 0.1275], ["N", 0.8333, 1.0, 0.1275], ["N", 0.6667, 0.1667, 0.1275], ["N", 0.8333, 0.5, 0.1275], ["N", 0.0, 0.8333, 0.1275], ["N", 1.0, 0.3333, 0.1275], ["Ga", 0.1667, 0.6667, 0.1702], ["Ga", 0.3333, 1.0, 0.1702], ["Ga", 0.1667, 0.1667, 0.1702], ["Ga", 0.3333, 0.5, 0.1702], ["Ga", 0.5, 0.8333, 0.1702], ["Ga", 0.5, 0.3333, 0.1702], ["Ga", 0.6667, 0.6667, 0.1702], ["Ga", 0.8333, 1.0, 0.1702], ["Ga", 0.6667, 0.1667, 0.1702], ["Ga", 0.8333, 0.5, 0.1702], ["Ga", 0.0, 0.8333, 0.1702], ["Ga", 1.0, 0.3333, 0.1702], ["N", 0.0, 0.5, 0.1842], ["N", 0.1667, 0.8333, 0.1842], ["N", 0.0, 0.0, 0.1842], ["N", 0.1667, 0.3333, 0.1842], ["N", 0.3333, 0.6667, 0.1842], ["N", 0.3333, 0.1667, 0.1842], ["N", 0.5, 0.5, 0.1842], ["N", 0.6667, 0.8333, 0.1842], ["N", 0.5, 0.0, 0.1842], ["N", 0.6667, 0.3333, 0.1842], ["N", 0.8333, 0.6667, 0.1842], ["N", 0.8333, 0.1667, 0.1842], ["Ga", 0.0, 0.5, 0.227], ["Ga", 0.1667, 0.8333, 0.227], ["Ga", 0.0, 0.0, 0.227], ["Ga", 0.1667, 0.3333, 0.227], ["Ga", 0.3333, 0.6667, 0.227], ["Ga", 0.3333, 0.1667, 0.227], ["Ga", 0.5, 0.5, 0.227], ["Ga", 0.6667, 0.8333, 0.227], ["Ga", 0.5, 0.0, 0.227], ["Ga", 0.6667, 0.3333, 0.227], ["Ga", 0.8333, 0.6667, 0.227], ["Ga", 0.8333, 0.1667, 0.227], ["N", 0.1667, 0.6667, 0.241], ["N", 0.3333, 1.0, 0.241], ["N", 0.1667, 0.1667, 0.241], ["N", 0.3333, 0.5, 0.241], ["N", 0.5, 0.8333, 0.241], ["N", 0.5, 0.3333, 0.241], ["N", 0.6667, 0.6667, 0.241], ["N", 0.8333, 1.0, 0.241], ["N", 0.6667, 0.1667, 0.241], ["N", 0.8333, 0.5, 0.241], ["N", 0.0, 0.8333, 0.241], ["N", 1.0, 0.3333, 0.241], ["H", 0.3333, 1.0, 0.2632], ["H", 0.1667, 0.1667, 0.2632], ["H", 0.3333, 0.5, 0.2632], ["H", 0.5, 0.8333, 0.2632], ["H", 0.6667, 0.6667, 0.2632], ["H", 0.6667, 0.1667, 0.2632], ["H", 0.8333, 0.5, 0.2632], ["H", 0.0, 0.8333, 0.2632], ["H", 1.0, 0.3333, 0.2632], ["O", 0.5983, 0.2708, 0.8496], ["O", 0.4661, 0.703, 0.8565], ["O", 0.2021, 0.763, 0.7185], ["N", 0.1635, 0.8594, 0.9605], ["Be", 0.2726, 0.9015, 0.7385], ["O", 0.3235, 0.1793, 0.9588], ["O", 0.3154, 0.4813, 0.8127], ["O", 0.4053, 0.6835, 0.9579], ["O", 0.464, 0.9962, 0.8564], ["O", 0.1747, 0.3311, 0.6507], ["O", 0.3857, 0.9378, 0.7625], ["Al", 0.1719, 0.1784, 0.6657], ["Al", 0.1707, 0.217, 0.7742], ["N", 0.8991, 0.5615, 0.7026], ["N", 0.3603, 0.4276, 0.6959], ["Al", 0.4745, 0.8019, 0.6679], ["O", 0.4585, 0.2892, 0.8007], ["Al", 0.9845, 0.8485, 0.7729], ["Be", 0.0259, 0.4435, 0.8781], ["Al", 0.3782, 0.7916, 0.7801], ["N", 0.804, 0.1623, 0.955], ["O", 0.4154, 0.4228, 0.9154], ["N", 0.5447, 0.4876, 0.8524], ["Al", 0.1371, 0.3611, 0.8312], ["Al", 0.5988, 0.8121, 0.8788], ["Al", 0.7412, 0.9954, 0.9326], ["O", 0.7908, 0.1099, 0.6547], ["Al", 0.9115, 0.8638, 0.8463], ["Al", 0.9335, 0.1461, 0.8062], ["Al", 0.0466, 0.1143, 0.8869], ["O", 0.5706, 0.0776, 0.8064], ["O", 0.3265, 0.0404, 0.7101], ["Al", 0.7128, 0.4835, 0.714], ["Al", 0.4756, 0.5904, 0.8325], ["O", 0.9945, 0.8885, 0.8109], ["O", 0.3247, 0.6485, 0.6518], ["Be", 0.0049, 0.3559, 0.7728], ["Al", 0.3327, 0.0109, 0.6693], ["O", 0.6205, 0.1991, 0.9076], ["O", 0.7698, 0.8612, 0.6877], ["Al", 0.1864, 0.0737, 0.7305], ["Al", 0.4993, 0.3612, 0.7645], ["O", 0.0226, 0.2274, 0.8611], ["O", 0.638, 0.6629, 0.8103], ["N", 0.4824, 0.5387, 0.758], ["N", 0.5695, 0.9148, 0.9091], ["N", 0.3173, 0.9825, 0.9061], ["Al", 0.437, 0.095, 0.7874], ["N", 0.7739, 0.9166, 0.8546], ["Al", 0.3112, 0.5061, 0.7736], ["O", 0.9864, 0.8413, 0.7059], ["Al", 0.5048, 0.1608, 0.7215], ["N", 0.8494, 0.6928, 0.6526], ["O", 0.6855, 0.4624, 0.7521], ["Al", 0.9983, 0.8588, 0.6664], ["Al", 0.8039, 0.7802, 0.7166], ["Al", 0.6943, 0.5005, 0.9467], ["Al", 0.8712, 0.0119, 0.7492], ["N", 0.1497, 0.3566, 0.7579], ["Al", 0.6462, 0.1857, 0.9462], ["Al", 0.6668, 0.9947, 0.7962], ["O", 0.8825, 0.4531, 0.8766], ["O", 0.442, 0.7141, 0.7042], ["Al", 0.5594, 0.6814, 0.9432], ["O", 0.5579, 0.8263, 0.7803], ["Al", 0.4712, 0.3089, 0.8386], ["Al", 0.8389, 0.0997, 0.8665], ["N", 0.3376, 0.1804, 0.6568], ["O", 0.2587, 0.7016, 0.9195], ["Al", 0.9795, 0.4572, 0.6901], ["Al", 0.1938, 0.7921, 0.8979], ["Al", 0.4217, 0.834, 0.9375], ["O", 0.8908, 0.3774, 0.7563], ["Be", 0.5929, 0.1249, 0.8398], ["O", 0.0504, 0.5544, 0.9598], ["O", 0.8517, 0.6506, 0.9607], ["O", 0.6885, 0.849, 0.9578], ["Al", 0.7185, 0.3, 0.8769], ["Al", 0.5004, 0.0273, 0.8935], ["Al", 0.4626, 0.3559, 0.675], ["Al", 0.3129, 0.0162, 0.9468], ["N", 0.1217, 0.1867, 0.812], ["O", 0.3159, 0.1852, 0.8546], ["Al", 0.8669, 0.0365, 0.678], ["Al", 0.2677, 0.6495, 0.7194], ["O", 0.9977, 0.3331, 0.8067], ["Al", 0.7124, 0.5726, 0.8294], ["Al", 0.1908, 0.3456, 0.7187], ["Be", 0.8949, 0.5861, 0.6667], ["Al", 0.1662, 0.0605, 0.8284], ["N", 0.0056, 0.0242, 0.6552], ["O", 0.5197, 0.2058, 0.7574], ["O", 0.1437, 0.1715, 0.7044], ["N", 0.7857, 0.9987, 0.8254], ["Al", 0.2671, 0.4895, 0.671], ["Al", 0.2471, 0.0741, 0.8847], ["Al", 0.6805, 0.6798, 0.6658], ["O", 0.7914, 0.5078, 0.8078], ["Al", 0.3151, 0.8859, 0.8345], ["O", 0.1921, 0.1641, 0.9092], ["Al", 0.6904, 0.1743, 0.6745], ["O", 0.2986, 0.6446, 0.7568], ["Al", 0.0243, 0.7161, 0.7243], ["O", 0.7085, 0.5164, 0.907], ["O", 0.3078, 0.2292, 0.7518], ["Al", 0.1681, 0.5251, 0.937], ["N", 0.4789, 0.9742, 0.6597], ["O", 0.548, 0.5025, 0.6506], ["N", 0.1593, 0.3492, 0.9531], ["O", 0.6004, 0.773, 0.6488], ["O", 0.6284, 0.1134, 0.7134], ["N", 0.6678, 0.3426, 0.9611], ["O", 0.1906, 0.7652, 0.8609], ["O", 0.5714, 0.5482, 0.9614], ["N", 0.0727, 0.9848, 0.8656], ["Al", 0.0219, 0.697, 0.9485], ["Al", 0.5527, 0.517, 0.8921], ["Al", 0.8361, 0.496, 0.7723], ["O", 0.0456, 0.0573, 0.7568], ["O", 0.9573, 0.6749, 0.761], ["O", 0.5574, 0.3227, 0.703], ["Be", 0.2097, 0.6492, 0.8414], ["N", 0.8938, 0.0903, 0.9075], ["N", 0.4778, 0.0083, 0.9574], ["O", 0.2884, 0.0099, 0.8131], ["N", 0.2933, 0.7396, 0.8138], ["O", 0.0137, 0.7039, 0.9093], ["Al", 0.9726, 0.251, 0.9327], ["O", 0.0455, 0.4084, 0.9103], ["Al", 0.8045, 0.2062, 0.7328], ["O", 0.8713, 0.0928, 0.7157], ["N", 0.15, 0.4812, 0.7011], ["Al", 0.6296, 0.7112, 0.7739], ["O", 0.6067, 0.6919, 0.9054], ["O", 0.1465, 0.9159, 0.7504], ["Al", 0.4905, 0.5762, 0.7175], ["O", 0.8465, 0.2915, 0.6969], ["N", 0.6612, 0.6126, 0.7043], ["O", 0.1395, 0.4982, 0.8541], ["O", 0.6653, 0.2935, 0.6535], ["Al", 0.284, 0.2933, 0.936], ["O", 0.1647, 0.8762, 0.6553], ["N", 0.8164, 0.1089, 0.7717], ["O", 0.9787, 0.5174, 0.6534], ["N", 0.8047, 0.8218, 0.7553], ["O", 0.73, 0.1629, 0.8608], ["Al", 0.8698, 0.6014, 0.8865], ["O", 0.8384, 0.6843, 0.8568]]}, "structure_after_r2scan": {"lattice_angstrom": [[9.567, 5.524, 0.0], [-9.567, 5.524, 0.0], [0.0, 0.0, 45.771]], "sites_fractional": [["Ga", 0.9925, 0.4967, 0.6136], ["Ga", 0.1642, 0.8345, 0.6132], ["Ga", 0.9953, 0.9999, 0.6127], ["Ga", 0.1628, 0.3293, 0.6098], ["Ga", 0.3274, 0.66, 0.6107], ["Ga", 0.3344, 0.1677, 0.6138], ["Ga", 0.5036, 0.4956, 0.6109], ["Ga", 0.6553, 0.8241, 0.6102], ["Ga", 0.4944, 0.993, 0.6164], ["Ga", 0.6645, 0.3237, 0.6143], ["Ga", 0.8332, 0.6652, 0.6114], ["Ga", 0.8233, 0.1547, 0.614], ["N", 0.1607, 0.6644, 0.5999], ["N", 0.3323, 0.999, 0.6002], ["N", 0.1651, 0.1635, 0.5985], ["N", 0.3334, 0.4958, 0.5985], ["N", 0.4914, 0.8296, 0.5984], ["N", 0.5006, 0.3277, 0.5986], ["N", 0.6659, 0.6637, 0.5974], ["N", 0.8262, 0.9927, 0.599], ["N", 0.6606, 0.1558, 0.5995], ["N", 0.8274, 0.4941, 0.599], ["N", 0.0004, 0.8352, 0.5985], ["N", 0.9918, 0.3274, 0.6006], ["Ga", 0.1653, 0.6667, 0.5563], ["Ga", 0.334, 0.0002, 0.5569], ["Ga", 0.1671, 0.1656, 0.5558], ["Ga", 0.3341, 0.4998, 0.5555], ["Ga", 0.499, 0.8343, 0.5558], ["Ga", 0.5005, 0.332, 0.5561], ["Ga", 0.667, 0.6664, 0.5552], ["Ga", 0.8329, 0.9996, 0.556], ["Ga", 0.6653, 0.1649, 0.5568], ["Ga", 0.8318, 0.4986, 0.5563], ["Ga", 0.0004, 0.834, 0.556], ["Ga", 0.9978, 0.3325, 0.5565], ["N", 0.0, 0.5, 0.5423], ["N", 0.1667, 0.8333, 0.5423], ["N", 0.0, 0.0, 0.5423], ["N", 0.1667, 0.3333, 0.5423], ["N", 0.3333, 0.6667, 0.5423], ["N", 0.3333, 0.1667, 0.5423], ["N", 0.5, 0.5, 0.5423], ["N", 0.6667, 0.8333, 0.5423], ["N", 0.5, 0.0, 0.5423], ["N", 0.6667, 0.3333, 0.5423], ["N", 0.8333, 0.6667, 0.5423], ["N", 0.8333, 0.1667, 0.5423], ["Ga", 0.0, 0.5, 0.4995], ["Ga", 0.1667, 0.8333, 0.4995], ["Ga", 0.0, 0.0, 0.4995], ["Ga", 0.1667, 0.3333, 0.4995], ["Ga", 0.3333, 0.6667, 0.4995], ["Ga", 0.3333, 0.1667, 0.4995], ["Ga", 0.5, 0.5, 0.4995], ["Ga", 0.6667, 0.8333, 0.4995], ["Ga", 0.5, 0.0, 0.4995], ["Ga", 0.6667, 0.3333, 0.4995], ["Ga", 0.8333, 0.6667, 0.4995], ["Ga", 0.8333, 0.1667, 0.4995], ["N", 0.1667, 0.6667, 0.4855], ["N", 0.3333, 1.0, 0.4855], ["N", 0.1667, 0.1667, 0.4855], ["N", 0.3333, 0.5, 0.4855], ["N", 0.5, 0.8333, 0.4855], ["N", 0.5, 0.3333, 0.4855], ["N", 0.6667, 0.6667, 0.4855], ["N", 0.8333, 1.0, 0.4855], ["N", 0.6667, 0.1667, 0.4855], ["N", 0.8333, 0.5, 0.4855], ["N", 0.0, 0.8333, 0.4855], ["N", 1.0, 0.3333, 0.4855], ["Ga", 0.1667, 0.6667, 0.4428], ["Ga", 0.3333, 1.0, 0.4428], ["Ga", 0.1667, 0.1667, 0.4428], ["Ga", 0.3333, 0.5, 0.4428], ["Ga", 0.5, 0.8333, 0.4428], ["Ga", 0.5, 0.3333, 0.4428], ["Ga", 0.6667, 0.6667, 0.4428], ["Ga", 0.8333, 1.0, 0.4428], ["Ga", 0.6667, 0.1667, 0.4428], ["Ga", 0.8333, 0.5, 0.4428], ["Ga", 0.0, 0.8333, 0.4428], ["Ga", 1.0, 0.3333, 0.4428], ["N", 0.0, 0.5, 0.4288], ["N", 0.1667, 0.8333, 0.4288], ["N", 0.0, 0.0, 0.4288], ["N", 0.1667, 0.3333, 0.4288], ["N", 0.3333, 0.6667, 0.4288], ["N", 0.3333, 0.1667, 0.4288], ["N", 0.5, 0.5, 0.4288], ["N", 0.6667, 0.8333, 0.4288], ["N", 0.5, 0.0, 0.4288], ["N", 0.6667, 0.3333, 0.4288], ["N", 0.8333, 0.6667, 0.4288], ["N", 0.8333, 0.1667, 0.4288], ["Ga", 0.0, 0.5, 0.386], ["Ga", 0.1667, 0.8333, 0.386], ["Ga", 0.0, 0.0, 0.386], ["Ga", 0.1667, 0.3333, 0.386], ["Ga", 0.3333, 0.6667, 0.386], ["Ga", 0.3333, 0.1667, 0.386], ["Ga", 0.5, 0.5, 0.386], ["Ga", 0.6667, 0.8333, 0.386], ["Ga", 0.5, 0.0, 0.386], ["Ga", 0.6667, 0.3333, 0.386], ["Ga", 0.8333, 0.6667, 0.386], ["Ga", 0.8333, 0.1667, 0.386], ["N", 0.1667, 0.6667, 0.372], ["N", 0.3333, 1.0, 0.372], ["N", 0.1667, 0.1667, 0.372], ["N", 0.3333, 0.5, 0.372], ["N", 0.5, 0.8333, 0.372], ["N", 0.5, 0.3333, 0.372], ["N", 0.6667, 0.6667, 0.372], ["N", 0.8333, 1.0, 0.372], ["N", 0.6667, 0.1667, 0.372], ["N", 0.8333, 0.5, 0.372], ["N", 0.0, 0.8333, 0.372], ["N", 1.0, 0.3333, 0.372], ["H", 0.3333, 1.0, 0.3498], ["H", 0.1667, 0.1667, 0.3498], ["H", 0.3333, 0.5, 0.3498], ["H", 0.5, 0.8333, 0.3498], ["H", 0.6667, 0.6667, 0.3498], ["H", 0.6667, 0.1667, 0.3498], ["H", 0.8333, 0.5, 0.3498], ["H", 0.0, 0.8333, 0.3498], ["H", 1.0, 0.3333, 0.3498], ["Ga", 0.0065, 0.5052, 0.0008], ["Ga", 0.1705, 0.8397, 0.0009], ["Ga", 0.0032, 0.0041, 0.9939], ["Ga", 0.1641, 0.3327, 0.9964], ["Ga", 0.3442, 0.6703, 0.0015], ["Ga", 0.3346, 0.1743, 0.0012], ["Ga", 0.5095, 0.5051, 0.0018], ["Ga", 0.6775, 0.8431, 0.0008], ["Ga", 0.4981, 0.0032, 0.9998], ["Ga", 0.6711, 0.3364, 0.0012], ["Ga", 0.8402, 0.6718, 0.002], ["Ga", 0.8298, 0.1667, 0.9976], ["N", 0.1767, 0.6711, 0.0141], ["N", 0.3359, 0.0077, 0.0147], ["N", 0.1688, 0.1736, 0.0134], ["N", 0.3365, 0.4995, 0.0124], ["N", 0.5064, 0.8389, 0.0137], ["N", 0.503, 0.3379, 0.0148], ["N", 0.6734, 0.6743, 0.0145], ["N", 0.8375, 0.0077, 0.0138], ["N", 0.6664, 0.1665, 0.0143], ["N", 0.8403, 0.5044, 0.015], ["N", 0.0031, 0.8372, 0.0146], ["N", 0.9999, 0.3345, 0.0122], ["Ga", 0.1677, 0.6675, 0.0568], ["Ga", 0.3337, 0.0012, 0.057], ["Ga", 0.1657, 0.1669, 0.0558], ["Ga", 0.3324, 0.4984, 0.0562], ["Ga", 0.5014, 0.8349, 0.0568], ["Ga", 0.4999, 0.3331, 0.0572], ["Ga", 0.6682, 0.6683, 0.0573], ["Ga", 0.8351, 0.0018, 0.0561], ["Ga", 0.6672, 0.1662, 0.0565], ["Ga", 0.8345, 0.5006, 0.0572], ["Ga", 0.0004, 0.8351, 0.0566], ["Ga", 0.9997, 0.3325, 0.0557], ["N", 0.0, 0.5, 0.0707], ["N", 0.1667, 0.8333, 0.0707], ["N", 0.0, 0.0, 0.0707], ["N", 0.1667, 0.3333, 0.0707], ["N", 0.3333, 0.6667, 0.0707], ["N", 0.3333, 0.1667, 0.0707], ["N", 0.5, 0.5, 0.0707], ["N", 0.6667, 0.8333, 0.0707], ["N", 0.5, 0.0, 0.0707], ["N", 0.6667, 0.3333, 0.0707], ["N", 0.8333, 0.6667, 0.0707], ["N", 0.8333, 0.1667, 0.0707], ["Ga", 0.0, 0.5, 0.1135], ["Ga", 0.1667, 0.8333, 0.1135], ["Ga", 0.0, 0.0, 0.1135], ["Ga", 0.1667, 0.3333, 0.1135], ["Ga", 0.3333, 0.6667, 0.1135], ["Ga", 0.3333, 0.1667, 0.1135], ["Ga", 0.5, 0.5, 0.1135], ["Ga", 0.6667, 0.8333, 0.1135], ["Ga", 0.5, 0.0, 0.1135], ["Ga", 0.6667, 0.3333, 0.1135], ["Ga", 0.8333, 0.6667, 0.1135], ["Ga", 0.8333, 0.1667, 0.1135], ["N", 0.1667, 0.6667, 0.1275], ["N", 0.3333, 1.0, 0.1275], ["N", 0.1667, 0.1667, 0.1275], ["N", 0.3333, 0.5, 0.1275], ["N", 0.5, 0.8333, 0.1275], ["N", 0.5, 0.3333, 0.1275], ["N", 0.6667, 0.6667, 0.1275], ["N", 0.8333, 1.0, 0.1275], ["N", 0.6667, 0.1667, 0.1275], ["N", 0.8333, 0.5, 0.1275], ["N", 0.0, 0.8333, 0.1275], ["N", 1.0, 0.3333, 0.1275], ["Ga", 0.1667, 0.6667, 0.1702], ["Ga", 0.3333, 1.0, 0.1702], ["Ga", 0.1667, 0.1667, 0.1702], ["Ga", 0.3333, 0.5, 0.1702], ["Ga", 0.5, 0.8333, 0.1702], ["Ga", 0.5, 0.3333, 0.1702], ["Ga", 0.6667, 0.6667, 0.1702], ["Ga", 0.8333, 1.0, 0.1702], ["Ga", 0.6667, 0.1667, 0.1702], ["Ga", 0.8333, 0.5, 0.1702], ["Ga", 0.0, 0.8333, 0.1702], ["Ga", 1.0, 0.3333, 0.1702], ["N", 0.0, 0.5, 0.1842], ["N", 0.1667, 0.8333, 0.1842], ["N", 0.0, 0.0, 0.1842], ["N", 0.1667, 0.3333, 0.1842], ["N", 0.3333, 0.6667, 0.1842], ["N", 0.3333, 0.1667, 0.1842], ["N", 0.5, 0.5, 0.1842], ["N", 0.6667, 0.8333, 0.1842], ["N", 0.5, 0.0, 0.1842], ["N", 0.6667, 0.3333, 0.1842], ["N", 0.8333, 0.6667, 0.1842], ["N", 0.8333, 0.1667, 0.1842], ["Ga", 0.0, 0.5, 0.227], ["Ga", 0.1667, 0.8333, 0.227], ["Ga", 0.0, 0.0, 0.227], ["Ga", 0.1667, 0.3333, 0.227], ["Ga", 0.3333, 0.6667, 0.227], ["Ga", 0.3333, 0.1667, 0.227], ["Ga", 0.5, 0.5, 0.227], ["Ga", 0.6667, 0.8333, 0.227], ["Ga", 0.5, 0.0, 0.227], ["Ga", 0.6667, 0.3333, 0.227], ["Ga", 0.8333, 0.6667, 0.227], ["Ga", 0.8333, 0.1667, 0.227], ["N", 0.1667, 0.6667, 0.241], ["N", 0.3333, 1.0, 0.241], ["N", 0.1667, 0.1667, 0.241], ["N", 0.3333, 0.5, 0.241], ["N", 0.5, 0.8333, 0.241], ["N", 0.5, 0.3333, 0.241], ["N", 0.6667, 0.6667, 0.241], ["N", 0.8333, 1.0, 0.241], ["N", 0.6667, 0.1667, 0.241], ["N", 0.8333, 0.5, 0.241], ["N", 0.0, 0.8333, 0.241], ["N", 1.0, 0.3333, 0.241], ["H", 0.3333, 1.0, 0.2632], ["H", 0.1667, 0.1667, 0.2632], ["H", 0.3333, 0.5, 0.2632], ["H", 0.5, 0.8333, 0.2632], ["H", 0.6667, 0.6667, 0.2632], ["H", 0.6667, 0.1667, 0.2632], ["H", 0.8333, 0.5, 0.2632], ["H", 0.0, 0.8333, 0.2632], ["H", 1.0, 0.3333, 0.2632], ["O", 0.5924, 0.2602, 0.8503], ["O", 0.4587, 0.6909, 0.8574], ["O", 0.1966, 0.7543, 0.7191], ["N", 0.1709, 0.8445, 0.9601], ["Be", 0.2644, 0.8885, 0.7402], ["O", 0.3221, 0.1712, 0.9589], ["O", 0.3102, 0.4691, 0.8131], ["O", 0.403, 0.6778, 0.9586], ["O", 0.461, 0.9849, 0.8567], ["O", 0.1722, 0.3255, 0.6509], ["O", 0.3796, 0.928, 0.763], ["Al", 0.1678, 0.172, 0.666], ["Al", 0.1648, 0.2067, 0.7748], ["N", 0.894, 0.5548, 0.7027], ["N", 0.3555, 0.4192, 0.6963], ["Al", 0.4691, 0.7946, 0.6681], ["O", 0.4533, 0.2759, 0.8013], ["Al", 0.978, 0.8382, 0.7734], ["Be", 0.0214, 0.4335, 0.8785], ["Al", 0.3748, 0.7831, 0.7807], ["N", 0.8006, 0.1555, 0.9551], ["O", 0.4101, 0.4021, 0.9147], ["N", 0.5387, 0.4768, 0.8527], ["Al", 0.1315, 0.3488, 0.8321], ["Al", 0.5906, 0.8002, 0.8799], ["Al", 0.7375, 0.9874, 0.9334], ["O", 0.7865, 0.1036, 0.6551], ["Al", 0.9057, 0.8524, 0.8468], ["Al", 0.9282, 0.1352, 0.8075], ["Al", 0.0384, 0.1012, 0.8873], ["O", 0.5666, 0.0694, 0.8067], ["O", 0.3213, 0.0349, 0.7099], ["Al", 0.7077, 0.475, 0.7145], ["Al", 0.4691, 0.5795, 0.8334], ["O", 0.9861, 0.8767, 0.811], ["O", 0.3207, 0.6407, 0.6519], ["Be", 0.9988, 0.3444, 0.7737], ["Al", 0.3276, 0.0042, 0.6696], ["O", 0.6163, 0.1892, 0.9077], ["O", 0.7671, 0.853, 0.6876], ["Al", 0.1819, 0.065, 0.7308], ["Al", 0.4944, 0.3508, 0.7653], ["O", 0.0157, 0.2132, 0.8607], ["O", 0.6312, 0.6525, 0.8107], ["N", 0.4768, 0.5283, 0.7585], ["N", 0.564, 0.9047, 0.9097], ["N", 0.3131, 0.9726, 0.9062], ["Al", 0.4329, 0.0881, 0.7885], ["N", 0.767, 0.9047, 0.8548], ["Al", 0.3052, 0.4966, 0.7745], ["O", 0.981, 0.8331, 0.706], ["Al", 0.4991, 0.1519, 0.7218], ["N", 0.845, 0.6863, 0.6526], ["O", 0.6798, 0.4516, 0.7523], ["Al", 0.9927, 0.8524, 0.6667], ["Al", 0.7985, 0.7717, 0.7168], ["Al", 0.6913, 0.4946, 0.9468], ["Al", 0.866, 0.003, 0.7498], ["N", 0.1441, 0.3472, 0.7584], ["Al", 0.6443, 0.1798, 0.9466], ["Al", 0.6627, 0.9869, 0.7965], ["O", 0.8787, 0.4437, 0.8766], ["O", 0.4375, 0.7062, 0.7042], ["Al", 0.5565, 0.6761, 0.944], ["O", 0.5548, 0.8197, 0.78], ["Al", 0.4651, 0.2975, 0.8394], ["Al", 0.8317, 0.0877, 0.8672], ["N", 0.3338, 0.1745, 0.6567], ["O", 0.2563, 0.6889, 0.919], ["Al", 0.9769, 0.4521, 0.6907], ["Al", 0.1905, 0.7808, 0.8984], ["Al", 0.4148, 0.8257, 0.9384], ["O", 0.8854, 0.368, 0.7568], ["Be", 0.5891, 0.1156, 0.8405], ["O", 0.0449, 0.5437, 0.9597], ["O", 0.8493, 0.6438, 0.9605], ["O", 0.6828, 0.8421, 0.9582], ["Al", 0.7146, 0.2907, 0.8774], ["Al", 0.496, 0.0172, 0.894], ["Al", 0.458, 0.3493, 0.6754], ["Al", 0.3115, 0.009, 0.9472], ["N", 0.1164, 0.175, 0.8123], ["O", 0.3096, 0.1731, 0.855], ["Al", 0.8622, 0.0291, 0.6785], ["Al", 0.2639, 0.6423, 0.7201], ["O", 0.9927, 0.3216, 0.8072], ["Al", 0.706, 0.5624, 0.83], ["Al", 0.1868, 0.3368, 0.7194], ["Be", 0.8898, 0.5789, 0.6669], ["Al", 0.161, 0.0494, 0.8292], ["N", 0.0012, 0.0185, 0.6552], ["O", 0.5137, 0.1952, 0.7576], ["O", 0.1397, 0.163, 0.7045], ["N", 0.7785, 0.9873, 0.8261], ["Al", 0.2634, 0.483, 0.6716], ["Al", 0.2404, 0.0634, 0.8855], ["Al", 0.6757, 0.6726, 0.666], ["O", 0.7815, 0.4957, 0.8078], ["Al", 0.3118, 0.8746, 0.8349], ["O", 0.1832, 0.1516, 0.9096], ["Al", 0.6919, 0.1733, 0.6753], ["O", 0.2957, 0.6359, 0.7571], ["Al", 0.0191, 0.7091, 0.7248], ["O", 0.7052, 0.5079, 0.907], ["O", 0.3025, 0.2206, 0.7521], ["Al", 0.1626, 0.5141, 0.9371], ["N", 0.4703, 0.9642, 0.6594], ["O", 0.5436, 0.4955, 0.6508], ["N", 0.1581, 0.3442, 0.9532], ["O", 0.5956, 0.766, 0.6489], ["O", 0.6249, 0.1077, 0.7133], ["N", 0.6662, 0.337, 0.9611], ["O", 0.1889, 0.7546, 0.8613], ["O", 0.5668, 0.5406, 0.9613], ["N", 0.0665, 0.9728, 0.8659], ["Al", 0.0189, 0.6878, 0.9487], ["Al", 0.5474, 0.505, 0.8927], ["Al", 0.8302, 0.4857, 0.7729], ["O", 0.0404, 0.0479, 0.7567], ["O", 0.9498, 0.6647, 0.7612], ["O", 0.5529, 0.3142, 0.703], ["Be", 0.2088, 0.6389, 0.8422], ["N", 0.8863, 0.0798, 0.9073], ["N", 0.4777, 0.0038, 0.9574], ["O", 0.2824, 0.9973, 0.8135], ["N", 0.2907, 0.7282, 0.8142], ["O", 0.0104, 0.6942, 0.9094], ["Al", 0.9698, 0.24, 0.9333], ["O", 0.0399, 0.3962, 0.9103], ["Al", 0.8009, 0.1978, 0.7335], ["O", 0.8652, 0.0832, 0.7162], ["N", 0.1466, 0.4743, 0.7017], ["Al", 0.6238, 0.7022, 0.7746], ["O", 0.5987, 0.6791, 0.906], ["O", 0.1391, 0.9047, 0.7504], ["Al", 0.4854, 0.567, 0.7182], ["O", 0.846, 0.2856, 0.6976], ["N", 0.6555, 0.6038, 0.7044], ["O", 0.1356, 0.4865, 0.8544], ["O", 0.6662, 0.2895, 0.6534], ["Al", 0.2776, 0.2811, 0.9364], ["O", 0.1592, 0.8713, 0.6553], ["N", 0.8123, 0.1016, 0.772], ["O", 0.9757, 0.5117, 0.6538], ["N", 0.7985, 0.8122, 0.7555], ["O", 0.7268, 0.1551, 0.8608], ["Al", 0.8664, 0.5917, 0.8869], ["O", 0.8338, 0.6731, 0.857]]}, "definitions": "The barrier for holes is the channel's valence edge less the insulator's, and that for electrons is the insulator's conduction edge less the channel's. By our own rule, the glass's valence edge passes over one filled level for every 20 anions, which in oxides usually puts it 0.2 to 0.7 eV under the highest, and with nitrogen can put it further. Its conduction edge passes over up to as many empty levels that are spread over fewer than ten atoms.", "run_times": ["r²SCAN and HSE06 on the channel's crystal (4 atoms): 11 s on 16 vCPUs (Intel Xeon).", "melt, quench and vibrations of the glass with PET-MAD, 6 runs (131 atoms): 2,714 to 2,828 s each on 4 vCPUs (AMD EPYC).", "r²SCAN relaxation of the glass in the DFT code, 6 runs (131 atoms): 137 to 775 s each on 16 vCPUs (Intel Xeon).", "levels of the glass in the DFT code, once with HSE06 and twice with dielectric-dependent PBE0, 6 runs (131 atoms): 195 to 457 s each on 16 vCPUs (Intel Xeon).", "melt and quench of the insulator on the channel with PET-MAD, 10 runs (316 atoms): 913 to 2,798 s each on 16 vCPUs (AMD EPYC, Intel Xeon).", "r²SCAN relaxation of the stack in the DFT code, 10 runs (406 atoms): 286 to 985 s each on 16 vCPUs (Intel Xeon)."]}